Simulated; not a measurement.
{"title": "Infrared bands before and after a step. Dissociative adsorption, on bare InP(110): MoO₂Cl₂ dissociates at its bond to Cl", "sort": "dissociative adsorption", "process": "Steps of this sort occur in chemical vapour and atomic layer deposition. These molecules and this surface are one of many combinations that were calculated for comparison, and need not be a working process.", "equation": "MoO₂Cl₂ → MoO₂Cl* + Cl*", "notation": "A star marks what is bound to the surface.", "surface": "bare InP(110)", "molecules": ["MoO₂Cl₂, dichlorodioxomolybdenum"], "series": [{"series": "on several surfaces: MoO₂Cl₂ dissociates at its bond to Cl", "what_changes": "the surface", "here": "bare InP(110)"}], "method": {"structures": "The slab was cut from the bulk crystal, with 5 atomic layers and a bare, relaxed back. The lowest 2 are held. The cell has r²SCAN+rVV10's own lattice constants. A learned potential (or in a few steps a rule) proposed the step's product, and r²SCAN+rVV10 in our DFT code relaxed it and the surface before the step. Lower forms may exist. The periodic cell is 12.49 by 11.77 Å at 90°, with about 10 Å of vacuum along z. For this record each method relaxed all but the 24 held atoms again, in that same cell, by our quasi-Newton optimiser on VASP's forces, to 0.015 eV/Å unless a doubt says otherwise.", "dft": "Plane-wave PAW DFT in VASP 6.6.1, with a cutoff of 520 eV, a 2×2 mesh of k-points shifted from Γ by 0.5 and 0.5 of a step, Gaussian smearing of 0.01 eV, a dipole correction, and no spin unless a note says so. A value is r²SCAN+rVV10's unless it names another method.", "vibrations": "Each method's force constants are from central differences of its forces, at ±0.03 Å, or ±0.015 Å for an H on C, N, O, F or another H. Only the atoms whose positions are listed move: the added and the reacting groups, some other groups whose bond to H the step stretches, shortens or turns, and some of the atoms that hold them. The others are held in place, and atoms that a translation of the slab relates share their constants.", "bands": "A band gathers nearby modes with one assignment, and gives their summed intensity and their mean wavenumber, weighted by the intensities of r²SCAN+rVV10's modes. Another method's modes, and those with every moving H replaced by D, are matched by overlap, and left out where that is poor. Modes under 300 cm⁻¹ aren't given, nor the slab's own, nor most that are dark because like groups move out of phase. A band's coupling is the kinetic energy that the held neighbours would have as free masses, as a share of its own. It's stated from 4%, where the band is less sure, and the band is left out from 8%, or from 30% for a ligand's own motion. Some that are given still lie among the slab's own phonons, and would mix with them.", "assignments": "Our code makes the assignments, by each bond's share of the potential energy and the bends' kinetic energies. Shares are rough for bends, and for bonds in a ring or a bridge, so a name with a share under half is unsure too. “On” lists a group's bonded neighbours, and a dash says nothing of a bond's order. Symmetric and antisymmetric compare a bridge's bonds to like atoms, and otherwise the like bonds of the atom that is named first. A force constant is the Cartesian one between the bond's two atoms, along the bond, and not a valence one.", "intensities": "An intensity is the usual double-harmonic one, per mole of cells, for only the named directions of the field. The normal one is from the slope of the whole cell's dipole, so it includes the slab's screening, and is that for a field in the vacuum. That slope is found from the forces in fields of ±0.1 V/Å. The in-plane one sums both directions, from PBEsol's Born charges by perturbation theory, with no dipole correction. These are rough on so few k-points, and what their sum misses zero by is taken off the slab's own heavy atoms. "}, "known_errors": ["Against 31 measured bands of groups on semiconductors, r²SCAN+rVV10's wavenumbers (with anharmonicity for stretches of H, and otherwise harmonic) are a median 0.6% off, or 12 cm⁻¹, with 12 too high. 30 are within 6%, and the worst is 7% off. Of 23 differences of 20 cm⁻¹ or more between like bands, 23 have the right sign, and their median error is 30%. That passed our marks, which were a median of 2.5%, nine in ten within 6%, four signs in five, and differences to 50%.", "Intensities weren't checked on surfaces. In 21 measured bands of 8 small gases, r²SCAN+rVV10's are a median 18% off, and lie between 0.7 and 1.6 times the measured ones, which are themselves unsure by 10 to 20%.", "On 10 structures, letting one more shell of atoms move moved the bands above 1200 cm⁻¹ by a median of under 0.1% (at most 0.9%), and moved or split the lower ones by a median 0.7% (at most 7.4%). The former's intensities of over 10 km/mol changed by a median of under 1% (at most 87%).", "On 10 structures, a cutoff of 800 eV with finer grids (or on a metal a finer k-mesh and semicore shells) moved the bands above 1200 cm⁻¹ by a median 0.4% (at most 0.9%), and moved or split the lower ones by a median 0.2% (at most 2.1%). The former's intensities of over 10 km/mol changed by a median 3% (at most 25%).", "Wavenumbers are unscaled, and are for this one structure at rest, with its periodic images moving in phase. Overtones, Fermi resonances, line widths, temperature, other conformers and sites, and coupling to groups that are held are all left out."], "after_the_step": {"moving_atoms": "In₃MoPO₂Cl₂", "modes_given": "6 of 27", "bands": [{"assignment": "symmetric Mo–O stretch of O on In and Mo", "at": "O62 O63", "modes": 1, "harmonic_per_cm": {"r²SCAN+rVV10": 909, "rev-vdW-DF2": 877, "PBEsol": 895}, "normal_intensity_km_per_mol": {"r²SCAN+rVV10": 0.4, "rev-vdW-DF2": 0.1, "PBEsol": 0.2}, "in_plane_intensity_km_per_mol": {"PBEsol": 730}, "bond_Å": {"r²SCAN+rVV10": 1.722, "rev-vdW-DF2": 1.734, "PBEsol": 1.724}, "force_constant_eV_per_Å2": 39.3}, {"assignment": "antisymmetric Mo–O stretch of O on In and Mo", "at": "O62 O63", "modes": 1, "harmonic_per_cm": {"r²SCAN+rVV10": 874, "rev-vdW-DF2": 846, "PBEsol": 863}, "normal_intensity_km_per_mol": {"r²SCAN+rVV10": 0.0, "rev-vdW-DF2": 0.0, "PBEsol": 0.0}, "in_plane_intensity_km_per_mol": {"PBEsol": 430}, "bond_Å": {"r²SCAN+rVV10": 1.722, "rev-vdW-DF2": 1.734, "PBEsol": 1.724}, "force_constant_eV_per_Å2": 39.3}, {"assignment": "Mo–Cl stretch of Cl on Mo", "at": "Cl65", "modes": 1, "harmonic_per_cm": {"r²SCAN+rVV10": 450, "rev-vdW-DF2": 436, "PBEsol": 447}, "normal_intensity_km_per_mol": {"r²SCAN+rVV10": 47, "rev-vdW-DF2": 40, "PBEsol": 41}, "in_plane_intensity_km_per_mol": {"PBEsol": 4.7}, "bond_Å": {"r²SCAN+rVV10": 2.236, "rev-vdW-DF2": 2.246, "PBEsol": 2.23}, "force_constant_eV_per_Å2": 17.5}, {"assignment": "Mo–P stretch of P on three In and Mo", "at": "P60", "share_percent": 69, "mixed_with": "motion of the slab's own bonds (25%)", "modes": 1, "harmonic_per_cm": {"r²SCAN+rVV10": 402, "rev-vdW-DF2": 388, "PBEsol": 395}, "normal_intensity_km_per_mol": {"r²SCAN+rVV10": 5.8, "rev-vdW-DF2": 4.7, "PBEsol": 4.4}, "in_plane_intensity_km_per_mol": {"PBEsol": 200}, "bond_Å": {"r²SCAN+rVV10": 2.35, "rev-vdW-DF2": 2.354, "PBEsol": 2.349}, "force_constant_eV_per_Å2": 10.6}, {"assignment": "skeletal bend at Mo, mixed with other motions", "modes": 1, "harmonic_per_cm": {"r²SCAN+rVV10": 329, "rev-vdW-DF2": 313, "PBEsol": 317}, "normal_intensity_km_per_mol": {"r²SCAN+rVV10": 0.0, "rev-vdW-DF2": 0.0, "PBEsol": 0.1}, "in_plane_intensity_km_per_mol": {"PBEsol": 24}}, {"assignment": "In–Cl stretch of Cl on In", "at": "Cl64", "modes": 1, "harmonic_per_cm": {"r²SCAN+rVV10": 327, "rev-vdW-DF2": 309, "PBEsol": 319}, "normal_intensity_km_per_mol": {"r²SCAN+rVV10": 5.7, "rev-vdW-DF2": 5.0, "PBEsol": 5.4}, "in_plane_intensity_km_per_mol": {"PBEsol": 50}, "bond_Å": {"r²SCAN+rVV10": 2.377, "rev-vdW-DF2": 2.398, "PBEsol": 2.375}, "force_constant_eV_per_Å2": 9.6}], "agreement": "rev-vdW-DF2's wavenumbers lie a mean 3.9% below r²SCAN+rVV10's, and it agrees on the order of 6 of 6 pairs of bands 20 to 200 cm⁻¹ apart. PBEsol's wavenumbers lie a mean 1.9% below r²SCAN+rVV10's, and it agrees on the order of 6 of 6 pairs of bands 20 to 200 cm⁻¹ apart.", "positions_Å": "In49 4.11 0.26 13.05; In50 4.41 -5.80 13.27; In53 0.05 0.25 13.03; P60 2.10 -4.33 13.18; Mo61 2.04 -2.57 14.74; O62 0.64 -1.63 14.42; O63 3.44 -1.62 14.42; Cl64 3.77 -7.00 15.22; Cl65 2.05 -3.43 16.81"}, "notes": ["No bands were calculated before the step, where the reacting site has only bare atoms."], "run_times": ["r²SCAN+rVV10 relaxation in VASP, after a rough warm-up in PBEsol (65 atoms): 2,435 s on 32 vCPUs (AMD EPYC).", "r²SCAN+rVV10 force constants and dipole derivatives by finite differences in VASP, after a rough warm-up in PBEsol, 3 runs (65 atoms): 2,723 to 14,000 s each on 32 vCPUs (AMD EPYC).", "r²SCAN+rVV10 forces in two fields along the normal in VASP, after a rough warm-up in PBEsol (65 atoms): 2,332 s on 32 vCPUs (Intel Xeon).", "rev-vdW-DF2 relaxation in VASP, after a rough warm-up in PBEsol (65 atoms): 3,393 s on 16 vCPUs (AMD EPYC).", "rev-vdW-DF2 force constants and dipole derivatives by finite differences in VASP, after a rough warm-up in PBEsol, 2 runs (65 atoms): 2,958 to 20,106 s each on 16 vCPUs (AMD EPYC, Intel Xeon).", "rev-vdW-DF2 forces in two fields along the normal in VASP, after a rough warm-up in PBEsol (65 atoms): 1,690 s on 16 vCPUs (AMD EPYC).", "PBEsol relaxation in VASP, after a rough warm-up in PBEsol (65 atoms): 1,337 s on 16 vCPUs (AMD EPYC).", "PBEsol force constants and dipole derivatives by finite differences in VASP, after a rough warm-up in PBEsol, 2 runs (65 atoms): 3,091 to 11,755 s each on 16 vCPUs (AMD EPYC).", "PBEsol Born charges by perturbation theory in VASP, after a rough warm-up in PBEsol (65 atoms): 7,659 s on 16 vCPUs (Intel Xeon).", "PBEsol forces in two fields along the normal in VASP, after a rough warm-up in PBEsol (65 atoms): 1,010 s on 16 vCPUs (AMD EPYC)."]}